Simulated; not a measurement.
{"formula": "MgCoP4O12", "space_group": "C2/c", "property": "surface energy and band edges", "of": {"face": "(1 0 0)", "termination": "O (out of PO), with half a plane of Co at 0.52 Å, O at 0.70 Å, P (out of PO) at 1.06 Å and O at 1.60 Å beneath it as cut"}, "method": {"name": "r²SCAN+U (U = 2.3 eV on Co) on a slab", "program": "dft", "known_error": "Magnets with a gap are untested, and on ten faces of other crystals ionisation energies were on average 0.8 eV too low in r²SCAN and 0.4 eV off in HSE06, and up to 1.7 and 1.1 too low. No slab in those tests had a U."}, "notes": ["The slab was started in the crystal's magnetic order, and no other was tried at the face.", "The band edges are the crystal's own, and leave out the face's states in the gap.", "The moments are sizes, for each element's outermost atoms, however deep those lie. Each is within a sphere whose radius is about 0.4 of its atom's shortest bond, so a change in that bond at the face changes the value by that alone.", "The cut isn't flat, but goes round some atoms.", "The cut breaks 7.2 Co–O (2.03 to 2.12 Å) and 4.8 Mg–O (2.11 Å) bonds per nm², for the two new faces together.", "The slab is bare and stoichiometric. A learned potential (PET-OMat) chose its cut and starting positions, from which r²SCAN+U relaxed it, with its middle held. A reconstruction may have been missed.", "The remaining notes are on the crystal's structure and ground state.", "In our tests on oxides, the gap in r²SCAN with a U missed measured ones by 0.5 eV on average, and was about as often too wide as too narrow.", "r²SCAN+U can choose the wrong magnetic order, or give one to a crystal that really has none."], "caution": "Some of these results are doubtful; see the notes after them.", "structure": {"cell": {"a": 11.768, "b": 8.267, "c": 10.023, "beta": 119.01}, "sites": [["Mg", "4e", 0, 0.552, 0.25], ["Co", "4c", 0.25, 0.25, 0], ["P", "8f", 0.0093, 0.2389, 0.4778], ["P", "8f", 0.1972, 0.0097, 0.6958], ["O", "8f", 0.0292, 0.3803, 0.4033], ["O", "8f", 0.0465, 0.2608, 0.9158], ["O", "8f", 0.0766, 0.108, 0.1495], ["O", "8f", 0.1447, 0.146, 0.5664], ["O", "8f", 0.1995, 0.421, 0.8225], ["O", "8f", 0.2326, 0.0777, 0.8466]], "relaxed_in": "r²SCAN+U (U = 2.3 eV on Co)", "starting_structure": "a calculated one from the Materials Project", "slab": {"atoms": 108, "thickness_A": 15.4, "surface_cell": {"a": 8.27, "b": 10.02, "gamma": 90.0}}}, "values": {"surface_energy_J_per_m2": 0.84, "ionisation_energy_eV": 8.24, "electron_affinity_eV": 4.41, "gap_at_face_eV": 3.24, "filled_surface_states_above_valence_top_eV": 0.29, "empty_surface_states_below_conduction_bottom_eV": 0.29, "tensile_surface_stress_averaged_over_directions_N_per_m": 0.6, "outer_atoms_move_out_from_slab_middle_A": {"O": {"least": -0.06, "greatest": 0.12}}, "moment_within_spheres_of_topmost_atoms_μB": {"Co": 2.39}, "their_moment_within_spheres_in_the_crystal_μB": {"Co": 2.63}}, "ground_state": {"method": "r²SCAN+U", "program": "dft", "energy_above_hull_meV_per_atom": 0, "magnetic_order": "antiferromagnetic"}, "notes_on_the_results": {"notes": ["A calculation of the band edges in HSE06 failed.", "In the slab's middle, the orbitals that have a U started from the crystal's own filling. Near its faces they went on from a thinner slab's, which had started from that too. The free atoms were slightly shaken. Some or all of the outer Co ions ended in another filling than the crystal's. The outer ions' other fillings weren't searched, and one may lie lower."]}, "run_times": {"this_property": ["The learned potential PET-OMat, first guess at the structure, which DFT may not use (36 atoms): 9 s on 4 vCPUs (Intel Xeon).", "The learned potential PET-OMat, screening and relaxations of candidate slabs, 4 runs: from 3.6 min (at most 96 atoms, 1 face) to 15 min (at most 200 atoms, 10 faces) on 16 vCPUs, summing to 28 min.", "r²SCAN+U relaxation in a fixed cell, 9 runs (spin-polarised): from 57 s (36 atoms, 30 k-points, 7 steps) to 7.2 min (108 atoms, 9 k-points, cell with vacuum, 13 steps) on 16 vCPUs, summing to 31 min.", "r²SCAN+U single point, 14 runs (spin-polarised): from 10 s (36 atoms, 30 k-points) to 2.6 min (108 atoms, 9 k-points, cell with vacuum) on 16 vCPUs, summing to 16 min.", "r²SCAN+U single point with band energies, 5 runs (spin-polarised): from 11 s (36 atoms, 18 k-points, bands at 1 k-point) to 5.7 min (108 atoms, 6 k-points, bands at 17 k-points, cell with vacuum) on 16 vCPUs, summing to 14 min.", "HSE06 single point with band energies (36 atoms, 16 k-points, bands at 1 k-point, spin-polarised): 3.3 min on 16 vCPUs (Intel Xeon).", "HSE06 single point, unfinished, 2 runs (72 atoms, 4 k-points, spin-polarised, cell with vacuum): 20 h each on 16 vCPUs (Intel Xeon).", "HSE06 single point (72 atoms, 4 k-points, spin-polarised, cell with vacuum): 2.8 h on 16 vCPUs (Intel Xeon).", "Together these used 710 vCPU-hours.", "These runs were for 3 cuts of its faces together."]}}